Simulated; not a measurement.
{"material": "amorphous Ge₄₈Se₅₂", "nominal_atomic_percent": {"Ge": 48.0, "Se": 52.0}, "how_its_cells_were_made": "A learned potential (a NEP) cooled 6 melts of about 100 atoms (starting temperature 1200 K) at 0.7 K/ps, under 0.3 GPa, and another, PET-MAD, annealed them. VASP, in r²SCAN+rVV10 without spin, then relaxed each glass's atoms and volume at 0 K. The melts were cooled under a load, which was chosen to bring six trial glasses near their measured densities. So fast a quench leaves more disorder than a real glass has, and the composition may really crystallise or unmix.", "cell": "Number 5 of 6. One cell's values scatter about the glass's.", "atoms_in_the_cell": {"Ge": 48, "Se": 52}, "structure": {"method": "A learned potential's quench, last relaxed in r²SCAN+rVV10 by our DFT code.", "cubic_cell_side_angstrom": 13.857, "positions_angstrom": {"Ge": [[10.91, 0.09, 9.53], [9.91, 5.28, 1.06], [10.77, 5.3, 4.63], [3.47, 7.28, 6.19], [4.06, 2.43, 10.31], [11.94, 0.17, 6.95], [9.9, 2.4, 7.15], [4.71, 12.13, 0.35], [13.73, 11.66, 4.0], [10.14, 2.11, 3.38], [13.76, 3.59, 2.66], [5.75, 10.04, 7.19], [12.09, 10.19, 6.85], [6.15, 1.39, 6.77], [9.19, 8.52, 8.5], [8.77, 10.32, 5.43], [4.76, 12.84, 9.66], [9.07, 6.44, 11.27], [8.51, 0.78, 10.09], [2.18, 7.39, 11.49], [6.98, 13.15, 0.03], [6.6, 3.54, 12.55], [11.31, 7.05, 2.22], [0.55, 10.93, 9.99], [1.5, 13.53, 1.71], [2.73, 3.25, 6.26], [10.54, 6.25, 8.09], [10.86, 12.07, 13.29], [0.11, 12.31, 12.86], [6.1, 12.68, 3.53], [4.98, 2.33, 3.52], [3.47, 10.45, 12.73], [2.69, 5.01, 4.19], [10.36, 2.49, 12.03], [5.2, 7.69, 11.01], [8.41, 10.74, 10.68], [12.59, 3.12, 8.7], [12.11, 9.22, 13.17], [0.93, 4.0, 9.63], [10.48, 10.19, 3.66], [11.98, 1.53, 1.33], [0.37, 7.27, 8.42], [1.24, 7.65, 1.63], [7.22, 1.14, 12.21], [2.96, 10.7, 4.92], [4.56, 5.72, 0.77], [8.05, 5.41, 13.22], [2.39, 9.88, 8.32]], "Se": [[7.4, 7.01, 9.65], [8.33, 11.27, 13.26], [8.7, 1.44, 5.23], [0.3, 0.82, 13.82], [3.71, 0.31, 1.16], [10.05, 8.51, 11.9], [4.9, 9.05, 5.05], [4.92, 3.42, 0.36], [10.15, 0.58, 13.74], [2.73, 4.78, 8.22], [6.37, 7.09, 13.77], [2.3, 6.07, 13.75], [2.32, 12.29, 11.44], [0.51, 6.0, 3.47], [13.65, 11.97, 6.65], [3.97, 1.13, 8.3], [0.21, 6.04, 10.77], [12.71, 5.76, 7.13], [7.92, 2.59, 8.69], [0.74, 0.14, 3.87], [9.24, 4.77, 6.58], [1.51, 8.91, 6.21], [4.47, 6.31, 3.05], [11.96, 8.78, 4.92], [11.63, 3.78, 0.04], [7.71, 13.85, 2.21], [12.15, 3.14, 4.64], [1.98, 2.68, 11.34], [5.23, 3.58, 5.8], [10.04, 11.35, 7.18], [12.34, 1.53, 10.9], [0.48, 9.23, 11.89], [4.9, 0.63, 11.69], [9.82, 8.96, 1.76], [10.61, 4.99, 10.2], [5.52, 4.27, 10.51], [7.06, 11.99, 5.61], [1.07, 11.28, 1.07], [12.96, 7.12, 0.32], [8.86, 4.3, 2.99], [2.52, 3.02, 2.77], [0.07, 1.41, 7.58], [5.26, 10.85, 2.31], [4.19, 8.17, 8.47], [5.43, 10.13, 11.11], [7.32, 12.71, 9.23], [4.5, 0.16, 4.71], [3.59, 11.69, 7.19], [10.87, 11.82, 10.74], [12.45, 9.03, 8.88], [11.37, 12.34, 3.37], [7.99, 8.23, 6.28]]}}, "density": {"method": "The volume that VASP's r²SCAN+rVV10 gave after the learned potential's quench.", "known_error": "It was about 4% under the measured density in 32 chalcogenide glasses and films.", "g_per_cm3": 4.74}, "thermal_conductivity": {"method": "Calculated by the harmonic theory of Allen and Feldman, in r²SCAN+rVV10 without spin, by our plane-wave PAW DFT code. That relaxed the cell's atoms again at its volume, to 0.003 eV/Å, and found its force constants by perturbation theory, at 300 eV and Γ. They were interpolated to 4×4×4 wavevectors, with the long-ranged forces of the Born charges. A mode's diffusivity sums its couplings to the others by the heat flux, and we gave that sum's delta function a Gaussian's standard deviation of 0.41 meV, which is four spacings of the lower half of the modes. The modes have Bose–Einstein statistics, and the structure is frozen at every temperature. Anharmonicity, the long free paths of sound waves, any electrons' heat and a film's interfaces are left out.", "known_error": "It usually reads low, and it failed its check on changes. For about 35 chalcogenide glasses and films at room temperature, it gave a median of about 0.75 of the measured value, and 0.6 to 1.15 for eight in ten. Most bulk selenides read about 0.7, as did Ge₂Sb₂Te₅, the best-measured film, while one laboratory's films and two Te-rich glasses mostly read high. It followed the changes among bulk Ge–Ga–Se glasses, but among like tellurides it did worse than assuming none. Other temperatures are unchecked, and many such glasses soften or crystallise below 600 K.", "at_300_k_w_per_m_k": 0.212, "along_x_y_and_z_at_300_k_w_per_m_k": [0.219, 0.192, 0.225], "by_temperature_w_per_m_k": {"100 K": 0.187, "150 K": 0.201, "200 K": 0.207, "250 K": 0.21, "300 K": 0.212, "400 K": 0.214, "500 K": 0.215, "600 K": 0.215}}, "dielectric_response": {"method": "Perturbation theory in r²SCAN+rVV10 by our DFT code, on one shifted k-point, with the ions' part from the harmonic modes at Γ. One soft mode can dominate that part in a cell.", "known_error": "These weren't checked against measurements, and defect levels in a quenched cell's gap can inflate them. In 99 chalcogenide cells the electronic constant was a median 6% above that of a method in VASP, and the static one 9%. In this cell, the program warned that the k-points may be too few for this response.", "electronic_dielectric_constant": 11.0, "static_dielectric_constant": 21.5, "mean_born_charges_e": {"Ge": 2.29, "Se": -2.11}}, "run_times": ["r²SCAN+rVV10 relaxation, perturbation theory with a field and Allen–Feldman sums in our DFT code (100 atoms): 1,014 s on 16 vCPUs (AMD EPYC)."]}